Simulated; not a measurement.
{"formula": "NbVO4", "space_group": "C2", "property": "electric field gradients and quadrupole couplings", "method": {"name": "r²SCAN+U (U = 1 eV on V)", "program": "dft", "known_error": "In our tests on 74 crystals, none a known magnet or with a U, 83 quadrupole couplings lay typically 10% from the measured ones, but small ones can be far off, and in four salts with nearly degenerate d orbitals Fe's Mössbauer splittings were mostly 1.6 to 3 times too large."}, "notes": ["The gradients are for atoms at rest. Vzz is the tensor's principal value of largest size. A coupling is the size of eQVzz/h, for the isotope's tabulated quadrupole moment Q (Stone, IAEA, INDC(NDS)-0833, 2021). A site's number counts its element's sites in the structure's order.", "The gradients are those of the magnetic state, whose order, uneven filling of the orbitals or slight distortion can give a site a gradient or an asymmetry that the structure's symmetry forbids. Where it makes a site's atoms differ, the largest is given. An NQR line leaves out the hyperfine field of that order, which would split it.", "The remaining notes are on the crystal's structure and ground state.", "In our tests on oxides, the gap in r²SCAN with a U missed measured ones by 0.5 eV on average, and was about as often too wide as too narrow.", "r²SCAN+U can choose the wrong magnetic order, or give one to a crystal that really has none."], "caution": "Some of these results are doubtful; see the notes after them.", "structure": {"cell": {"a": 5.52, "b": 5.501, "c": 5.537, "beta": 119.15}, "sites": [["Nb", "2a", 0, 0, 0], ["V", "2b", 0, 0.2732, 0.5], ["O", "4c", 0.201, 0.0113, 0.4116], ["O", "4c", 0.2107, 0.2679, 0.9296]], "relaxed_in": "r²SCAN+U (U = 1 eV on V)", "starting_structure": "a calculated one from the Materials Project"}, "values": {"sites": {"Nb": {"Vzz_1e21_V_per_m2": -4.92, "asymmetry": 0.18, "Vzz_axis": "at 68° to its shortest bond (to O)", "isotope": "93Nb", "quadrupole_coupling_size_MHz": 38.1, "highest_NQR_line_MHz": 6.33}, "V": {"Vzz_1e21_V_per_m2": -5.89, "asymmetry": 0.61, "isotope": "51V", "quadrupole_coupling_size_MHz": 7.4, "highest_NQR_line_MHz": 1.52}, "O1": {"Vzz_1e21_V_per_m2": -1.98, "asymmetry": 0.89, "isotope": "17O", "quadrupole_coupling_size_MHz": 1.23, "highest_NQR_line_MHz": 0.331}, "O2": {"Vzz_1e21_V_per_m2": -2.07, "asymmetry": 0.85, "isotope": "17O", "quadrupole_coupling_size_MHz": 1.28, "highest_NQR_line_MHz": 0.347}}}, "ground_state": {"method": "r²SCAN+U", "program": "dft", "energy_above_hull_meV_per_atom": 62, "magnetic_order": "ferromagnetic"}, "notes_on_the_results": {"notes": ["By Löwdin's projections, Nb's d orbitals hold 3.00 electrons, and dxy + dx²−y² − (dxz + dyz)/2 − dz² is −0.01, with z along the axis of Vzz. These counts move charge from anions to cations, so they compare only between sites with like neighbours, and to about 0.03 electron. A positive imbalance makes Vzz more positive, but uneven p orbitals, which aren't counted, often outweigh it.", "Where the asymmetry is near 1, Vzz's sign and axis say little.", "The remaining notes are on the crystal's structure and ground state.", "The crystal lies 62 meV per atom above another structure of this formula, one from OQMD in space group C2/m.", "The electrons with a U may settle in several states, and this is the lowest that a search found in this cell."]}, "run_times": {"this_property": ["r²SCAN+U single point with electric field gradients (6 atoms, 576 k-points, spin-polarised): 62 s on 4 vCPUs (AMD EPYC).", "r²SCAN+U single point (6 atoms, 576 k-points, spin-polarised): 60 s on 4 vCPUs (AMD EPYC).", "Together these used 8.1 vCPU-minutes."]}}